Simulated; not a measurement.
{"formula": "Mn5O9F", "space_group": "P1", "property": "effective masses", "method": {"name": "r²SCAN+U+rVV10 without spin–orbit coupling or phonons, as the bare bands' conductivity masses, averaged over each edge's carriers at 300 K", "program": "The DFT code and BoltzTraP2 26.3.1"}, "notes": ["A carrier's mass is the harmonic mean over directions.", "The distance to the next band is the least at one k-point, among the states within 0.1 eV of the edge.", "A density-of-states mass is that of one band with both spins which would hold as many carriers.", "The moments are held in their order, which a real crystal may have lost at 300 K. Another order, even of nearly the same energy, can halve or double a heavy mass.", "These masses can depend strongly on the U, and with the same U two codes differed by a quarter in one of our tests. Real carriers in such a crystal may hop as small polarons, which are left out.", "Coordinates of k are in the reciprocal axes of the conventional cell.", "The remaining notes are on the crystal's structure and ground state.", "In our tests on oxides, the gap in r²SCAN with a U missed measured ones by 0.5 eV on average, and was about as often too wide as too narrow.", "r²SCAN+U+rVV10 can choose the wrong magnetic order, or give one to a crystal that really has none."], "caution": "Some of these results are doubtful; see the notes after them.", "structure": {"cell": {"a": 4.676, "b": 5.007, "c": 7.682, "alpha": 71.97, "beta": 70.06, "gamma": 79.68}, "sites": [["Mn", "1a", 0, 0, 0], ["Mn", "1a", 0.0001, 0.415, 0.2083], ["Mn", "1a", 0.978, 0.7953, 0.4211], ["Mn", "1a", 0.9912, 0.1969, 0.6113], ["Mn", "1a", 0.9964, 0.5902, 0.8116], ["O", "1a", 0.2009, 0.8408, 0.5757], ["O", "1a", 0.2033, 0.4463, 0.3755], ["O", "1a", 0.2137, 0.243, 0.767], ["O", "1a", 0.216, 0.655, 0.9678], ["O", "1a", 0.7642, 0.5153, 0.6809], ["O", "1a", 0.7825, 0.942, 0.8567], ["O", "1a", 0.7891, 0.1598, 0.4416], ["O", "1a", 0.7928, 0.3446, 0.0533], ["O", "1a", 0.7916, 0.7558, 0.2417], ["F", "1a", 0.2488, 0.0773, 0.1399]], "relaxed_in": "r²SCAN+U+rVV10 (U = 1.7 eV on Mn)", "starting_structure": "a calculated one from the Materials Project"}, "values": {"electron_mass_mₑ": 1.8, "electron_masses_by_direction_mₑ": {"at 4° from b": 1.3, "at 11° from the normal to the ab plane": 1.8, "at 13° from a": 2.9}, "electron_mass_within_layers_mₑ": 1.6, "electron_density_of_states_mass_mₑ": 1.7, "effective_density_of_conduction_states_at_300_K_per_cm3": 5.5e+19, "conduction_bottom_at": "near k = (0.25, 0.36, 0.64)", "distance_to_the_next_conduction_band_of_its_spin_eV": 0.16, "distance_to_the_conduction_bottom_of_the_other_spin_eV": 1.03, "hole_mass_mₑ": 11, "hole_masses_by_direction_mₑ": {"at 5° from [01−1]": 5.1, "at 15° from [1−1−1]": 21, "at 18° from a": 29}, "hole_mass_within_layers_mₑ": 8.3, "hole_density_of_states_mass_mₑ": 5.8, "effective_density_of_valence_states_at_300_K_per_cm3": 3.5e+20, "valence_top_at": "zone-boundary point k = (0.5, 0, 0.5)", "distance_to_the_next_valence_band_of_its_spin_eV": 0.84, "distance_to_the_valence_top_of_the_other_spin_eV": 1.2}, "ground_state": {"method": "r²SCAN+U+rVV10", "program": "dft", "energy_above_hull_meV_per_atom": 124, "magnetic_order": "ferromagnetic", "kind_of_order_is_decided_in_this_method": false}, "notes_on_the_results": {"notes": ["The gap of these bands, 0.86 eV, is well under HSE06's, 2.18, but HSE06 can overstate the gaps of such compounds, so either may be the nearer.", "The remaining notes are on the crystal's structure and ground state.", "The magnetic order is undecided, since the lowest states are too close to rank with confidence.", "The gap depends on the order: in r²SCAN+U+rVV10 and on the same k-points, another state, with opposed spins and no net moment, has a gap that is 0.28 eV wider."], "on_the_method": {"known_error": "We have no test on magnets or on bands as narrow as its holes', whose masses depend strongly on the functional and the U, and whose real carriers often hop as small polarons."}}, "run_times": {"this_property": ["r²SCAN+U+rVV10 single point with band energies, 6 runs (15 atoms, 320 k-points, spin-polarised): from 37 s (bands at 1 k-point) to 79 s (bands at 320 k-points) on 16 vCPUs (AMD EPYC), summing to 6.1 min.", "BoltzTraP2, band interpolation and Boltzmann transport (15 atoms, 3 bands, 614 irreducible k-points): 22 s on 4 vCPUs (AMD EPYC).", "Together these used 99 vCPU-minutes."]}}